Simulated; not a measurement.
{"formula": "ErNi2B2", "space_group": "C2/c", "property": "orbital make-up of the electronic states", "method": {"name": "r²SCAN, with Löwdin's projections of the states", "program": "our DFT code", "known_error": "In our tests on 61 crystals, our DFT code and VASP agreed within 0.05 eV on a centre and 1 point on a share nine times in ten, but another choice of orbitals often changes a share by 10 to 60% of itself, and typically moves a centre by 0.1 eV, or by 0.3 for an early metal's d and 0.7 for a metal's p."}, "notes": ["Our DFT code projects the states on free atoms' orbitals, made orthogonal by Löwdin's method, and our own script averages over energy, so counts and shares are approximate.", "A shell's centre is the mean energy of the middle 80% of its filled states, over all its element's atoms, and its marks are the means around their 10% and 90% points. Its count includes its share of the bonds, so a formally empty shell has one too.", "Energies are from the Fermi level, and states are counted down to −12 eV, or −17 for Er 5d and B 2p. A shell may have gaps between its marks, so its centre is a mean and needn't be a level. Weight in a distant band can pull a mark far out, and the centre too.", "Densities of states are of both spins, and are converged to about 5%, except beside narrow peaks and in dips. Those at the Fermi level are averaged over about 0.1 eV, so beside a steep edge they take in its tail.", "The rest of the states lies in shells that aren't named, such as most elements' outer s, or in no orbital, as between the atoms. Most metals' empty p shells aren't projected on, so their neighbours' counts and shares take in part of that weight.", "The d shell of Er is wide enough to take in part of the neighbours' states, so its weight in the filled states and at the Fermi level can be too high.", "The remaining notes are on the crystal's structure and ground state.", "Er is calculated as trivalent, with its 4f electrons held in the core, so their moment and levels are left out. Its PAW file is pslibrary's, regenerated with an added f projector that was set by agreement with VASP."], "values": {"filled_shells": {"Er 5d": {"electrons_per_atom": 2.1, "centre_eV": -3.27, "lower_mark_eV": -8.2, "upper_mark_eV": -0.6}, "Ni 3d": {"electrons_per_atom": 8.7, "centre_eV": -2.79, "lower_mark_eV": -4.8, "upper_mark_eV": -1.4}, "B 2p": {"electrons_per_atom": 2.7, "centre_eV": -4.24, "lower_mark_eV": -7.7, "upper_mark_eV": -1.1}}, "states_at_the_fermi_level_per_eV_per_atom": 0.45, "mean_states_per_eV_per_atom_in_ranges_from_the_fermi_level": {"−1.5 to 0 eV": 0.43, "−0.3 to 0 eV": 0.41, "0 to 0.3 eV": 0.42, "0 to 1.5 eV": 0.42}, "shares_at_the_fermi_level_percent": {"Ni 3d": 42, "B 2p": 27, "Er 5d": 23, "the rest": 8}, "states_at_the_fermi_level_per_eV_per_atom_of_its_element": {"Er 5d": 0.52, "Ni 3d": 0.47, "B 2p": 0.3}}, "structure": {"cell": {"a": 8.325, "b": 5.186, "c": 6.808, "beta": 126.87}, "sites": [["Er", "4e", 0, 0.1195, 0.25], ["Ni", "8f", 0.1263, 0.405, 0.7003], ["B", "8f", 0.17, 0.3264, 0.0247]], "relaxed_in": "r²SCAN", "starting_structure": "a calculated one from the Materials Project"}, "ground_state": {"method": "r²SCAN", "program": "our DFT code", "energy_above_hull_meV_per_atom": 0, "magnetic_order_without_4f_moments": "none"}, "notes_on_the_results": {"notes": ["Within 1.5 eV of the Fermi level the density of states, per eV and atom and averaged over about 0.1 eV, is highest (0.79) at the lower end of that range. Within 1.5 eV of the Fermi level it is lowest (0.19) at −0.55 eV."]}, "run_times": {"this_property": ["Our DFT code, r²SCAN single point with density of states (10 atoms, 9×9×9 k-mesh, 16×16×16 k-mesh for the density of states): 53 s on 16 vCPUs (AMD EPYC)."]}}